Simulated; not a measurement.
{"formula": "Rb4CePm3S8", "space_group": "R-3m", "property": "orbital make-up of the electronic states", "method": {"name": "r²SCAN+rVV10, with Löwdin's projections of the states", "program": "our DFT code", "known_error": "In our tests on 61 crystals, our DFT code and VASP agreed within 0.05 eV on a centre and 1 point on a share nine times in ten, but another choice of orbitals often changes a share by 10 to 60% of itself, and typically moves a centre by 0.1 eV, or by 0.3 for an early metal's d and 0.7 for a metal's p."}, "notes": ["Our DFT code projects the states on free atoms' orbitals, made orthogonal by Löwdin's method, and our own script averages over energy, so counts and shares are approximate.", "A shell's centre is the mean energy of the middle 80% of its filled states, over all its element's atoms, and its marks are the means around their 10% and 90% points. Its count includes its share of the bonds, so a formally empty shell has one too.", "Energies are from the valence-band top, and states are counted down to −12 eV, or −17 for Rb 4p, Ce 5d, Pm 5d and S 3p. A shell may have gaps between its marks, so its centre is a mean and needn't be a level. Weight in a distant band can pull a mark far out, and the centre too.", "The shares of the highest filled and the lowest empty state are means over any states that are degenerate with them. Those within 0.3 eV can differ, since a flatter band nearby can outweigh that state.", "The rest of the states lies in shells that aren't named, such as most elements' outer s, or in no orbital, as between the atoms. Most metals' empty p shells aren't projected on, so their neighbours' counts and shares take in part of that weight.", "The d shells of Ce and Pm are wide enough to take in part of the neighbours' states, so their weight in the filled states can be too high.", "These states are calculated without spin–orbit coupling, which would split Ce 4f and Rb 4p.", "The remaining notes are on the crystal's structure and ground state.", "Pm is calculated as trivalent, with its 4f electrons held in the core, so their moment and levels are left out. Its PAW file is pslibrary's, regenerated with an added f projector that was set by agreement with VASP.", "r²SCAN leaves the 4f electron of trivalent Ce at the Fermi level, which can make an insulator a metal. A partly filled 4f shell has several states in r²SCAN, and a calculation can end in one that is up to 0.1 eV per atom above the lowest.", "Beside the open 4f shell of trivalent Ce, Eu or Yb, the gap in r²SCAN+rVV10 usually opens at the 4f levels, and was 4 to 8 times too narrow in our tests on five oxides.", "r²SCAN+rVV10 can choose the wrong magnetic order, or give one to a crystal that really has none."], "caution": "The crystal's structure or ground state is in some doubt; see the notes after the results.", "values": {"filled_shells": {"Rb 4p": {"electrons_per_atom": 6.0, "centre_eV": -11.85, "lower_mark_eV": -12.4, "upper_mark_eV": -11.6}, "Ce 5d": {"electrons_per_atom": 1.7, "centre_eV": null, "lower_mark_eV": null, "upper_mark_eV": -2.9}, "Ce 4f": {"electrons_per_atom": 1.2, "centre_eV": -0.29, "lower_mark_eV": -2.5, "upper_mark_eV": 0.0}, "Pm 5d": {"electrons_per_atom": 1.8, "centre_eV": null, "lower_mark_eV": null, "upper_mark_eV": -2.9}, "S 3p": {"electrons_per_atom": 4.9, "centre_eV": -3.11, "lower_mark_eV": -4.0, "upper_mark_eV": -2.3}}, "shares_within_0.3_eV_of_the_valence_band_top_percent": {"Ce 4f": 99, "Pm 5d": 1}, "shares_within_0.3_eV_of_the_conduction_band_bottom_percent": {"Pm 5d": 48, "Ce 4f": 16, "Ce 5d": 13, "S 3p": 7, "the rest": 16}, "shares_of_the_highest_filled_state_percent": {"Ce 4f": 100}, "shares_of_the_lowest_empty_state_percent": {"Pm 5d": 59, "Ce 5d": 14, "S 3p": 7, "the rest": 20}, "other_spins_edge_below_the_valence_band_top_eV": 1.94, "other_spins_edge_above_the_conduction_band_bottom_eV": 0.03, "top_and_bottom_have_opposite_spins": false}, "structure": {"cell": {"a": 8.361, "c": 22.866}, "sites": [["Rb", "3a", 0, 0, 0], ["Rb", "9e", 0.5, 0, 0], ["Ce", "3b", 0, 0, 0.5], ["Pm", "9d", 0.5, 0, 0.5], ["S", "6c", 0, 0, 0.2329], ["S", "18h", 0.1653, 0.8347, 0.1003]], "relaxed_in": "r²SCAN+rVV10", "starting_structure": "a calculated one from the Alexandria database"}, "ground_state": {"method": "r²SCAN+rVV10", "program": "our DFT code", "energy_above_hull_meV_per_atom": 0, "magnetic_order_without_the_4f_moments_of_Pm": "ferromagnetic", "kind_of_order_is_decided_in_this_method": false}, "notes_on_the_results": {"notes": ["Part of Ce 5d lies far down, among the s bands, which pull its lower mark down to −12.9 eV, and can pull its centre too, which comes out at −4.51 eV, so neither is given as a value.", "Part of Pm 5d lies far down, among the s bands, which pull its lower mark down to −12.4 eV, and can pull its centre too, which comes out at −4.33 eV, so neither is given as a value.", "The highest energy at which Rb 4p holds most of the states is −11.33 eV, and the next band begins 6.70 eV above that.", "The remaining notes are on the crystal's structure and ground state.", "The magnetic order is undecided, since the lowest states are too close to rank with confidence. The spins lie 8.4 Å or more apart and hardly couple, so they would be paramagnetic at all but the lowest temperatures."]}, "run_times": {"this_property": ["Our DFT code, r²SCAN+rVV10 single point with density of states (16 atoms, 5×5×5 k-mesh, 8×8×8 k-mesh for the density of states, spin-polarised): 84 s on 16 vCPUs (Intel Xeon)."]}}